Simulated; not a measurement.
{"title": "On GaF₃(01-12) at its sixfold site, one Ga atom takes 1 hfac in exchange for the surface's halide", "sort": "ligand exchange", "process": "A model of a step in thermal atomic layer etching. Materials and reagents are varied systematically, so this pair needn't be a known or workable etch.", "surface": "GaF₃(01-12) at its sixfold site. The reacting atom is one of the top Ga atoms, chosen for its bonds to F. It starts with 6 F as neighbours, of which 1 F is terminal.", "notation": "Each energy is that of its equation's right side less the left, so it's negative where energy is released. What isn't in square brackets is a gas. hfac is hexafluoroacetylacetonate.", "series": [{"series": "On fluorides and fluorinated surfaces, a metal atom takes 1 hfac in exchange for the surface's halide", "what_changes": "the surface", "here": "GaF₃(01-12) at its sixfold site"}, {"series": "On surfaces of GaF₃, a metal atom takes 1 hfac in exchange for the surface's halide", "what_changes": "the face or the site", "here": "GaF₃(01-12) at its sixfold site"}, {"series": "On GaF₃(01-12) at its sixfold site, one Ga atom takes 1 of an anionic ligand in exchange for the surface's halide", "what_changes": "the ligand", "here": "hfac"}, {"series": "On GaF₃(01-12) at its sixfold site, one Ga atom takes one hfac after another", "what_changes": "their number", "here": 1}], "method": {"slab": "The slab was cut from the crystal, at r²SCAN+rVV10's lattice, as a stoichiometric and nonpolar one whose ending the learned potential PET-MAD chose. Both its sides were relaxed in r²SCAN+rVV10 before its lowest atoms were held. For this record DFT relaxed all but the 56 held atoms of the slab's 192 (Ga₄₈F₁₄₄), in a periodic cell of 14.21 by 14.21 Å at 86° (2.01 nm²) that is 30 Å high.", "dft": "Plane-wave PAW DFT in our DFT code, with a cutoff of 570 eV (around which the plane waves fade out), the Γ point alone, Gaussian smearing of 0.02 eV and a dipole correction. Each gas is one molecule in a box, at the same cutoff. Structures were converged on r²SCAN+rVV10's own forces, to 0.03 eV/Å unless a doubt says otherwise, by our optimiser, in which a learned potential only chooses the next point. Each energy is then a single point with a search for lower electronic states, magnetic ones included. The values in HSE06-D3(BJ), rev-vdW-DF2, RPBE and ωB97M-V are such single points on r²SCAN+rVV10's structures, and not those methods' own minima or saddles. RPBE has no dispersion term, so can put a state that dispersion binds, as it does a large adsorbed molecule, far too high.", "search": "Each changed surface was searched with the potential PET-MAD-S 1.6, learned from r²SCAN without spin, with D3(BJ) added, in 144 to 816 relaxations from random starts, short hot dynamics, ligands placed anew and hops of anions. Only forms in which every ligand is whole and bonded to the reacting atom, and no other metal atom has moved by over 1.6 Å, were counted. Those counts include a deeper search, from new starts and with more moves of anions, for the surface without its Ga atom and 3 F. The vacancy was also searched without the limit on moves. Molecules' shapes and spins were searched with the learned potential OrbMol-v2. DFT relaxed the lowest one or few of each, and its own lowest is given. A lower form may exist.", "crystal": "The bulk crystal is GaF₃ in the space group R-3c, relaxed in r²SCAN+rVV10, with a 5×5×5 mesh of k-points."}, "known_errors": ["This sort missed our check against the temperatures at which chlorosilanes and TiCl₄ begin to etch fluoride powders, which tests only an order. Over 17 cases, the energy of an atom's whole removal from one flat face in r²SCAN+rVV10 put 28 of 38 like pairs (74%) in the measured order, where the mark was 75% and chance gives 50%. Those cases rest on seven slabs, and no other ligand or sort of surface was tested.", "A search with twice the effort and another seed led DFT to a form of one of the changed surfaces over 0.1 eV lower in 11 of 46 repeated cases (by up to 1.33 eV). Those repeats were made without any deeper search. On halides, slabs with 1.5 to 2.1 times the atoms changed 12 cases' energies by 0.076 eV on average (2.1% of their mean size), and by at most 0.22. VASP, on the same structures and where it found the same total moments, changed 26 cases' energies by 0.035 eV on average (1.3% of their mean size), and by at most 0.18. A finer k-mesh changed 24 cases' energies by 0.007 eV on average (0.2% of their mean size), and by at most 0.08.", "With two or more ligands on the atom, one search alone can miss a far lower form. ", "Molecules and crystals passed our check of the changes between like cases, against measured or tabulated enthalpies, which include the vibrations that these energies lack. r²SCAN+rVV10's mean errors, with their shares of the enthalpies' mean size, were 0.17 eV (5%) for 19 sublimations of halides, 0.10 eV (9%) for 13 gaseous dimers and adducts, 0.31 eV (33%) for 9 gas reactions that each exchange two to four F for Cl (half of it from InF₃ alone) and 0.33 eV (35%) for 4 reactions that form gaseous acetylacetonates. In the first two groups its values mostly lie above the enthalpies. On r²SCAN+rVV10's structures the four shares were 4, 8, 50 and 52% in HSE06-D3(BJ); 11, 10, 39 and 46% in rev-vdW-DF2; 43, 42, 41 and 53% in RPBE; 4, 5, 35 and 24% in ωB97M-V.", "Energies are electronic ones, extrapolated to no smearing, with no zero-point, thermal or entropy terms and no spin–orbit coupling. They hold for this slab and coverage, and the slab's size wasn't varied for this case.", "These are differences between minima. No barrier was calculated, nor any decomposition of the ligands, and each gas is the one written molecule, though some would condense or form larger ones."], "values": [{"quantity": "energy to take up the last ligand from its acid", "definition": "[the starting surface] + Hhfac → [the surface with 1 hfac on its Ga atom and 1 F fewer] + HF", "eV": {"r²SCAN+rVV10": -1.08, "HSE06-D3(BJ)": -0.71, "rev-vdW-DF2": -0.61, "RPBE": 0.71, "ωB97M-V": -1.04}, "agreement": "The 4 methods with dispersion agree on the sign, and span 0.47 eV, or 44% of r²SCAN+rVV10's value. RPBE, without dispersion, has the opposite sign to r²SCAN+rVV10."}, {"quantity": "energy for the atom to leave with its ligands", "definition": "[the surface with 1 hfac on its Ga atom and 1 F fewer] → [the surface without its Ga atom and 3 F] + GaF₂(hfac)", "eV": {"r²SCAN+rVV10": 4.89, "HSE06-D3(BJ)": 4.0, "rev-vdW-DF2": 3.55, "RPBE": 0.85, "ωB97M-V": 4.59}, "agreement": "The 4 methods with dispersion agree on the sign, and span 1.34 eV, or 27% of r²SCAN+rVV10's value. RPBE, without dispersion, has the same sign as r²SCAN+rVV10."}, {"quantity": "energy for the atom to leave as its plain halide", "definition": "[the starting surface] → [the surface without its Ga atom and 3 F] + GaF₃", "eV": {"r²SCAN+rVV10": 4.67, "HSE06-D3(BJ)": 4.11, "rev-vdW-DF2": 3.62, "RPBE": 2.06, "ωB97M-V": 4.39}, "agreement": "The 4 methods with dispersion agree on the sign, and span 1.05 eV, or 22% of r²SCAN+rVV10's value. RPBE, without dispersion, has the same sign as r²SCAN+rVV10."}, {"quantity": "energy of the whole removal from this site", "definition": "[the starting surface] + Hhfac → [the surface without its Ga atom and 3 F] + GaF₂(hfac) + HF", "eV": {"r²SCAN+rVV10": 3.81, "HSE06-D3(BJ)": 3.29, "rev-vdW-DF2": 2.94, "RPBE": 1.56, "ωB97M-V": 3.55}, "agreement": "The 4 methods with dispersion agree on the sign, and span 0.87 eV, or 23% of r²SCAN+rVV10's value. RPBE, without dispersion, has the same sign as r²SCAN+rVV10."}, {"quantity": "energy of the vacancy's healing", "definition": "[the surface without its Ga atom and 3 F] → [the surface without its Ga atom and 3 F, with its other metal atoms free to change sites]", "eV": {"r²SCAN+rVV10": -0.97, "HSE06-D3(BJ)": -0.92, "rev-vdW-DF2": -0.96, "RPBE": -1.15, "ωB97M-V": -0.94}, "agreement": "The 4 methods with dispersion agree on the sign, and span 0.05 eV, or 5% of r²SCAN+rVV10's value. RPBE, without dispersion, has the same sign as r²SCAN+rVV10."}, {"quantity": "energy of the whole removal from the bulk crystal", "definition": "[one Ga atom's share of the bulk crystal] + Hhfac → GaF₂(hfac) + HF", "eV": {"r²SCAN+rVV10": 2.07, "HSE06-D3(BJ)": 1.71, "rev-vdW-DF2": 1.53, "RPBE": 0.64, "ωB97M-V": 1.92}, "agreement": "The 4 methods with dispersion agree on the sign, and span 0.54 eV, or 26% of r²SCAN+rVV10's value. RPBE, without dispersion, has the same sign as r²SCAN+rVV10."}], "notes": ["The energies of leaving and removal are to the vacancy at the atom's own site. Adding the energy of healing gives them once its neighbours have moved."], "states": {"about": "All of these are r²SCAN+rVV10's, unless a key names another method. An atom's number is its place in the cell, and a bonded neighbour is any atom within about 1.3 times the sum of the covalent radii. A slab's gap and edges are those of the whole thin slab at its k-points, surface states and underside included, so they aren't the material's own. Where a molecule has no bound empty level, its LUMO is a state of its box. The dipole is the whole cell's, and is positive where its positive end is on top. Numbers differ from state to state. Positions are those of the reacting atom, its ligands and their bonded neighbours, or of the atoms around a vacancy, with the vacuum along +z.", "each": [{"state": "the starting surface", "formula": "Ga₄₈F₁₄₄", "bonded_neighbours_Å": {"Ga46": "F182 1.74, F141 1.92, F149 1.94, F171 1.94, F168 1.96, F128 1.96"}, "bonds_that_tie_it_to_the_surface_Å": {"Ga46": [1.92, 1.94, 1.94, 1.96, 1.96]}, "bader_charges_e": {"Ga46": 2.22}, "gap_eV": {"r²SCAN+rVV10": 4.49, "HSE06-D3(BJ)": 6.03}, "band_edges_from_the_vacuum_eV": {"r²SCAN+rVV10": {"highest_filled": -10.25, "lowest_empty": -5.76}, "HSE06-D3(BJ)": {"highest_filled": -11.43, "lowest_empty": -5.4}}, "dipole_e_Å": 0.0, "positions_Å": "Ga46 4.77 7.76 15.10; F128 5.06 7.21 13.24; F141 6.63 7.32 15.37; F149 4.32 5.91 15.44; F168 5.35 9.52 14.47; F171 2.97 8.10 14.45; F182 4.41 8.32 16.70"}, {"state": "the surface with 1 hfac on its Ga atom and 1 F fewer", "formula": "Ga₄₈C₅HO₂F₁₄₉", "other_starts_relaxed_by_dft_lie_higher_by_eV": [0.0, 0.29], "bonded_neighbours_Å": {"Ga46": "O192 1.87, F171 1.87, F149 1.91, F141 1.91, F168 1.92, F128 1.93"}, "bonds_that_tie_it_to_the_surface_Å": {"Ga46": [1.87, 1.91, 1.91, 1.92, 1.93]}, "ligands'_bonds_to_metal_atoms_Å": ["hfac: O192–Ga46 1.87, F195–Ga42 2.21, O204–Ga44 1.92"], "rise_from_its_starting_place_Å": -0.12, "bader_charges_e": {"Ga46": 2.24, "O192": -1.25, "O204": -1.22, "sum over the ligands": -0.65}, "gap_eV": {"r²SCAN+rVV10": 3.33, "HSE06-D3(BJ)": 4.19}, "band_edges_from_the_vacuum_eV": {"r²SCAN+rVV10": {"highest_filled": -8.46, "lowest_empty": -5.13}, "HSE06-D3(BJ)": {"highest_filled": -8.99, "lowest_empty": -4.8}}, "dipole_e_Å": 0.82, "positions_Å": "Ga42 4.99 11.31 14.74; Ga44 1.23 7.70 14.89; Ga46 4.77 7.75 14.98; F128 5.11 7.16 13.17; F141 6.60 7.34 15.35; F149 4.32 5.95 15.42; F168 5.35 9.50 14.42; F171 3.04 8.14 14.39; O192 4.56 8.32 16.74; C193 4.03 9.16 17.54; C194 5.00 10.28 17.96; F195 5.60 10.81 16.80; F196 6.00 9.81 18.68; F197 4.42 11.29 18.58; C198 2.78 9.13 18.10; C199 1.77 8.26 17.66; C200 0.41 8.33 18.39; F201 -0.31 9.33 17.88; F202 0.58 8.56 19.70; F203 -0.26 7.20 18.24; O204 1.88 7.47 16.69; H205 2.53 9.85 18.87"}, {"state": "Hhfac", "formula": "C₅H₂O₂F₆", "bonded_neighbours_Å": {"H1": "O14 1.01"}, "bader_charges_e": {"H1": 0.65, "O14": -1.16}}, {"state": "HF", "formula": "HF", "bonded_neighbours_Å": {"H1": "F2 0.92"}, "bader_charges_e": {"H1": 0.72, "F2": -0.72}}, {"state": "the surface without its Ga atom and 3 F", "formula": "Ga₄₇F₁₄₁", "other_starts_relaxed_by_dft_lie_higher_by_eV": [0.04, 0.28, 0.29, 0.38], "bonded_neighbours_Å": {"F178": "Ga34 1.86, Ga44 2.02", "F165": "Ga42 1.74", "F140": "Ga31 1.74", "F127": "Ga25 1.88, Ga34 1.93", "Ga34": "F147 1.80, F148 1.85, F178 1.86, F127 1.93, F170 1.94", "Ga44": "F168 1.84, F95 1.85, F171 1.87, F169 1.95, F178 2.02, F179 2.05", "Ga35": "F177 1.73, F162 1.84, F142 1.87, F149 1.89, F143 1.94"}, "gap_eV": {"r²SCAN+rVV10": 4.25, "HSE06-D3(BJ)": 5.78}, "dipole_e_Å": 0.52, "positions_Å": "Ga34 4.30 5.63 14.39; Ga35 4.36 0.48 15.04; Ga44 1.24 7.34 14.86; F127 5.02 6.93 13.16; F140 6.70 7.30 15.70; F165 5.46 9.54 14.65; F178 3.23 7.01 15.01"}, {"state": "GaF₂(hfac)", "formula": "GaC₅HO₂F₈", "bonded_neighbours_Å": {"Ga1": "F3 1.73, F2 1.73, O4 1.90, O16 1.90"}, "bader_charges_e": {"Ga1": 2.08, "F2": -0.72, "F3": -0.72, "O4": -1.2, "O16": -1.2}, "homo_lumo_gap_eV": {"r²SCAN+rVV10": 3.55, "HSE06-D3(BJ)": 4.41}, "positions_Å": "Ga1 7.55 7.58 7.73; F2 7.73 7.14 6.08; F3 6.10 7.23 8.61; O4 7.96 9.42 7.93; C5 8.98 9.84 8.56; C6 9.08 11.37 8.57; F7 9.18 11.82 7.31; F8 7.99 11.90 9.12; F9 10.15 11.80 9.25; C10 9.95 9.09 9.21; C11 9.91 7.70 9.24; C12 11.01 6.92 9.97; F13 10.47 6.18 10.94; F14 11.92 7.73 10.52; F15 11.63 6.11 9.12; O16 9.04 6.94 8.72; H17 10.76 9.59 9.71"}, {"state": "GaF₃", "formula": "GaF₃", "bonded_neighbours_Å": {"Ga1": "F4 1.72, F2 1.72, F3 1.72"}, "bader_charges_e": {"Ga1": 2.07, "F4": -0.69}}, {"state": "the surface without its Ga atom and 3 F, with its other metal atoms free to change sites", "formula": "Ga₄₇F₁₄₁", "other_starts_relaxed_by_dft_lie_higher_by_eV": [0.09, 0.1, 0.11, 0.23], "bonded_neighbours_Å": {"F168": "Ga31 1.72", "Ga31": "F168 1.72, F139 1.84, F138 1.90, F165 1.91, F127 2.01", "F165": "Ga42 1.85, Ga31 1.91", "F127": "Ga25 1.86, Ga31 2.01", "Ga34": "F140 1.72, F149 1.84, F147 1.87, F146 1.92, F171 1.93", "Ga36": "F177 1.76, F146 1.85, F89 1.87, F101 1.88, F104 1.91", "Ga44": "F95 1.85, F170 1.86, F169 1.89, F172 1.95, F97 1.98, F96 1.99", "Ga15": "F174 1.71, F179 1.89, F137 1.90, F99 1.91, F95 1.92"}, "gap_eV": {"r²SCAN+rVV10": 4.44, "HSE06-D3(BJ)": 5.98}, "dipole_e_Å": 0.3}]}, "run_times": ["r²SCAN+rVV10 relaxation in our DFT code, with the learned potential PET-MAD choosing the steps, 14 runs (188 to 205 atoms): 59 to 766 s each on 16 vCPUs (AMD EPYC, Intel Xeon).", "r²SCAN+rVV10 single point in our DFT code, with a search for lower electronic states, 14 runs (188 to 205 atoms): 106 to 351 s each on 16 vCPUs (AMD EPYC, Intel Xeon).", "search for low forms with the learned potential PET-MAD and D3(BJ), 6 runs (188 to 205 atoms): 2,874 to 7,523 s each on 16 vCPUs (AMD EPYC, Intel Xeon).", "rev-vdW-DF2 single point in our DFT code, with a search for lower electronic states, 4 runs (188 to 205 atoms): 71 to 158 s each on 16 vCPUs (AMD EPYC, Intel Xeon).", "RPBE single point in our DFT code, with a search for lower electronic states, 4 runs (188 to 205 atoms): 50 to 232 s each on 16 vCPUs (AMD EPYC, Intel Xeon).", "HSE06-D3(BJ) single point in our DFT code, with a search for lower electronic states (192 atoms): 21 s on one H200.", "ωB97M-V single point in our DFT code, with a search for lower electronic states (192 atoms): 58 s on one H200.", "HSE06-D3(BJ) single point in our DFT code, with a search for lower electronic states, 3 runs (188 to 205 atoms): 686 to 881 s each on 16 vCPUs (AMD EPYC, Intel Xeon).", "a run of our DFT code that needed more memory, 3 runs (188 to 205 atoms): 617 to 1,726 s each on 16 vCPUs (AMD EPYC, Intel Xeon).", "ωB97M-V single point in our DFT code, with a search for lower electronic states, 3 runs (188 to 205 atoms): 56 to 74 s each on one H100.", "search for a molecule's low forms with the learned potential OrbMol-v2, 4 runs (2 to 17 atoms): 16 to 84 s each on 8 vCPUs (AMD EPYC).", "r²SCAN+rVV10 relaxation of a molecule in our DFT code, with the learned potential OrbMol-v2 choosing the steps, 4 runs (2 to 17 atoms): 12 to 53 s each on 16 vCPUs (AMD EPYC).", "r²SCAN+rVV10 single point of a molecule in our DFT code, with a search for lower electronic states, 2 runs (15 to 17 atoms): 29 to 43 s each on 16 vCPUs (AMD EPYC).", "rev-vdW-DF2 single point of a molecule in our DFT code, with a search for lower electronic states, 2 runs (15 to 17 atoms): 20 to 36 s each on 16 vCPUs (AMD EPYC).", "RPBE single point of a molecule in our DFT code, with a search for lower electronic states, 2 runs (15 to 17 atoms): 13 to 22 s each on 16 vCPUs (AMD EPYC).", "HSE06-D3(BJ) single point of a molecule in our DFT code, with a search for lower electronic states, 2 runs (15 to 17 atoms): 11 to 19 s each on one H200.", "ωB97M-V single point of a molecule in our DFT code, with a search for lower electronic states, 2 runs (15 to 17 atoms): 22 to 24 s each on one H200.", "r²SCAN+rVV10 single point of a molecule in our DFT code, with a search for lower electronic states, 2 runs (2 to 4 atoms): 29 to 32 s each on 8 vCPUs (AMD EPYC).", "rev-vdW-DF2 single point of a molecule in our DFT code, with a search for lower electronic states, 2 runs (2 to 4 atoms): 18 to 20 s each on 8 vCPUs (AMD EPYC).", "RPBE single point of a molecule in our DFT code, with a search for lower electronic states, 2 runs (2 to 4 atoms): 9 to 10 s each on 8 vCPUs (AMD EPYC).", "HSE06-D3(BJ) single point of a molecule in our DFT code, with a search for lower electronic states, 2 runs (2 to 4 atoms): 19 to 23 s each on 8 vCPUs (AMD EPYC).", "ωB97M-V single point of a molecule in our DFT code, with a search for lower electronic states, 2 runs (2 to 4 atoms): 61 to 66 s each on 8 vCPUs (AMD EPYC).", "r²SCAN+rVV10 single point of the bulk crystal in our DFT code, with a search for lower electronic states (8 atoms): 5 s on 16 vCPUs (AMD EPYC).", "rev-vdW-DF2 single point of the bulk crystal in our DFT code, with a search for lower electronic states (8 atoms): 5 s on 16 vCPUs (AMD EPYC).", "RPBE single point of the bulk crystal in our DFT code, with a search for lower electronic states (8 atoms): 4 s on 16 vCPUs (AMD EPYC).", "HSE06-D3(BJ) single point of the bulk crystal in our DFT code, with a search for lower electronic states (8 atoms): 56 s on 16 vCPUs (AMD EPYC).", "ωB97M-V single point of the bulk crystal in our DFT code, with a search for lower electronic states (8 atoms): 18 s on one H200."]}